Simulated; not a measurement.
{"formula": "Ca2InF7", "space_group": "P2_1/c", "property": "refractive index and optical absorption", "method": {"name": "r²SCAN by independent particles, moved to HSE06's gap, without excitons, local fields, phonons or spin–orbit coupling", "program": "dft", "known_error": "In our tests on 54 crystals with direct gaps over 1.2 eV, it missed the refractive index measured below the gap by 3% on average, while Abbe numbers were about a quarter too high, and absorption near the edge was often only half the measured."}, "notes": ["The onsets rest on HSE06's gap, which is too narrow in such halides, and leave out excitons, which lower a real edge and so take back part of that error. In our tests on five, that gap lay from 1.5 eV under the measured edge of absorption to 0.3 above it.", "The remaining notes are on the crystal's structure and ground state.", "The gap of a halide in r²SCAN is typically 25 to 35% too narrow, by our tests."], "structure": {"cell": {"a": 5.29, "b": 11.753, "c": 7.967, "beta": 90.66}, "sites": [["Ca", "4e", 0.2295, 0.0625, 0.3252], ["Ca", "4e", 0.2292, 0.722, 0.4439], ["In", "4e", 0.2803, 0.1258, 0.7882], ["F", "4e", 0.0017, 0.2419, 0.3096], ["F", "4e", 0.0057, 0.1036, 0.5821], ["F", "4e", 0.1846, 0.5453, 0.2936], ["F", "4e", 0.2085, 0.1461, 0.0443], ["F", "4e", 0.3504, 0.5729, 0.6246], ["F", "4e", 0.5, 0.2224, 0.2952], ["F", "4e", 0.4977, 0.1028, 0.5686]], "relaxed_in": "r²SCAN", "starting_structure": "a guess, made by putting other elements into another crystal's structure, and relaxing or resizing it with learned potentials"}, "values": {"refractive_index_at_long_wavelengths": 1.51, "electronic_permittivity": 2.29, "refractive_index_at_589_nm": 1.52, "birefringence_at_long_wavelengths": 0.005, "birefringence_at_589_nm": 0.005, "abbe_number": 92, "onset_of_direct_absorption_at_1_per_μm_eV": 7.65, "onset_above_band_gap_eV": 0.08, "onset_of_direct_absorption_at_10_per_μm_eV": 8.33, "direct_absorption_at_589_nm_per_μm": 0, "efficiency_of_an_ideal_solar_cell_0.5_μm_thick_by_direct_absorption_percent": 0.0}, "ground_state": {"method": "r²SCAN", "program": "dft", "energy_above_hull_meV_per_atom": 3, "magnetic_order": "none"}, "notes_on_the_results": {"notes": ["Every transition is moved up by 1.44 eV, which makes the least direct gap 7.59 eV, as in HSE06. The band gap in HSE06 is 7.57 eV, and without phonons nothing is absorbed between the two.", "The transition across r²SCAN's least direct gap, at Γ, is allowed: its Kane energy 2|p|²/m is 1.44 eV, as a mean over polarisations. That is summed over the 2 transitions within about 0.03 eV of the lowest.", "Some polarisation reaches 1 per μm at 7.62 eV, and at 7.94 eV all of them do, a spread of 0.32 eV. The first polarisation lies along b and the last at 14° from a, 90° apart.", "Up to 15 eV, the mean ε₂, smoothed by 0.1 eV, has peaks of 1.1 at 9.6 eV and 3.0 at 12.3 eV."]}, "run_times": {"this_property": ["HSE06 single point with band energies (40 atoms, 12 k-points, bands at 5 k-points): 35 s on 16 vCPUs (AMD EPYC).", "r²SCAN single point with independent-particle optics (40 atoms, 36 k-points, 18-point k-mesh for the optics, 322 bands, k·p interpolation between the k-points): 63 s on 16 vCPUs (AMD EPYC).", "r²SCAN single point with independent-particle optics (40 atoms, 36 k-points, 1 k-point for the optics, 117 empty bands): 22 s on 16 vCPUs (AMD EPYC).", "Together these used 32 vCPU-minutes."]}}